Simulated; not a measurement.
{"formula": "RbPbCrCl6", "space_group": "P312", "property": "magnetocrystalline anisotropy and orbital moments", "method": {"name": "r²SCAN with spin–orbit coupling, in the projected form, by second variation", "program": "dft", "known_error": "On insulators with first-row d³ or high-spin d⁵ ions in our tests, it missed the measured anisotropy by up to 0.35 meV per magnetic atom. On eight of those in the DFT code, second variation missed by up to 0.13 meV, which was half of that crystal's measured value, and gave the wrong sign for one with a tiny anisotropy. r²SCAN has no unique form for spins that can tilt. On 60 random magnets with small cells, in the DFT code but with older PAW data and coarser k-meshes, the spin–orbit part in its multicollinear form, which we trust less, differed from the projected form's by a median of 21%, and had the other sign for 6. In the projected form, second variation came within 10% of self-consistent runs for 56 of the 58 of those that had both."}, "notes": ["These values belong to the calculated collinear order, which may well not be the real one, and another order would have others.", "Spin–orbit coupling is added to the collinear state by second variation. In r²SCAN the spin moments within atomic spheres are Cr ±2.70 μB. This calculation leaves out the U, so its moments and gap differ from the ground state's. Without spin–orbit coupling, and on a rough k-mesh, the gap is about 2.5 eV.", "With so heavy an element, second variation can be a third off a self-consistent result.", "The anisotropy is for 0 K, and includes the dipolar energy. We haven't tested the orbital moments against measurements.", "The remaining notes are on the crystal's structure and ground state.", "In our tests on five chlorides and bromides, the gap in r²SCAN with a U was up to 1.5 eV too narrow.", "r²SCAN+U+rVV10 can choose the wrong magnetic order, or give one to a crystal that really has none."], "values": {"anisotropy_constant_MJ_per_m3": 0.014, "anisotropy_energy_meV_per_magnetic_atom": 0.025, "easy_axis": "[0 0.07 1]", "hard_axis": "[0 1 −0.07]", "direction_is_clear_of_the_known_error": false, "orbital_moments_μB": {"spins along [0 0.07 1]": {"Cr": -0.019}, "spins along [210]": {"Cr": -0.02}}}, "structure": {"cell": {"a": 6.954, "c": 6.675}, "sites": [["Rb", "1a", 0, 0, 0], ["Pb", "1d", "1/3", "2/3", 0.5], ["Cr", "1f", "2/3", "1/3", 0.5], ["Cl", "6l", 0.3952, 0.0551, 0.7093]], "relaxed_in": "r²SCAN+U+rVV10 (U = 1 eV on Cr)", "starting_structure": "a calculated one from the Alexandria database"}, "ground_state": {"method": "r²SCAN+U+rVV10", "program": "dft", "energy_above_hull_meV_per_atom": 75, "magnetic_order": "antiferromagnetic"}, "notes_on_the_results": {"notes": ["In the calculated order, spins are opposed in all of the Cr–Cr pairs at 6.68 Å and in 2/3 at 6.95 Å. The real crystal's pattern can be another.", "The easiest direction comes out as [0 0.07 1]. Spins along [210] cost 0.0248 meV per magnetic atom more, and along [0 1 −0.07], the hardest, 0.0270. The barrier between the first two is K = 0.0142 MJ/m³. K is less than semilocal functionals usually miss by in an insulator, so which direction is easier isn't settled. The order has less symmetry than the crystal, and this is for the domain whose spins are reversed by the shortest step along [110] and kept by that along b.", "In meV per magnetic atom, the energy along [210] less that along [0 0.07 1] is made of +0.0240 from spin–orbit coupling in second variation and +0.0008 from the dipolar fields between the atoms (without a sample's shape). Half the change in each element's spin–orbit energy is Rb +0.0001, Pb +0.0253, Cr −0.0007, Cl +0.0035. That splits what two elements cause together equally between them, and would add up to the first part if second order were exact.", "Orbital moments are means over a site's atoms, projected on orthogonalised (Löwdin) atomic orbitals, in second variation, and positive where parallel to the atom's spin.", "The dipolar part is summed over the spin density of the run without spin–orbit coupling. It leaves out each atom's field on itself, taking an atom to be all the points that lie nearest to it. With touching spheres as the atoms, it would be +0.0002 meV per magnetic atom, in place of +0.0008.", "In its projected form, r²SCAN sees the spin density only along the direction that is being tested, so a tilt of the spins away from that direction has no exchange field.", "The finest k-mesh has 192 points, with a smearing of 0.05 eV. The directions are compared by their free energies at that smearing. The PAW data and the cutoff, of 528 eV, are the defaults of the DFT code."]}, "run_times": {"this_property": ["r²SCAN single point (18 atoms, 24 k-points, spin-polarised): 89 s on 4 vCPUs (Intel Xeon).", "NumPy and SciPy, dipolar sum over the spin density: 29 s on 4 vCPUs (Intel Xeon).", "r²SCAN single point with force-theorem magnetic anisotropy, continued from the converged state, 2 runs (18 atoms, 24 k-points, spin-polarised): 87 s and 5.5 min (192-point k-mesh for the non-self-consistent bands) on 4 vCPUs (Intel Xeon).", "Together these used 36 vCPU-minutes."]}}